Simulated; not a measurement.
{"formula": "SrLa2ZrO6", "space_group": "R3", "property": "Raman spectrum", "method": {"name": "harmonic modes at Γ, from force constants, Born charges and Raman tensors by perturbation theory in r²SCAN, with Placzek's formula for a powder's areas at 532 nm and 300 K, off resonance", "program": "The DFT code, with our own scripts for the modes, their symmetries and their areas", "known_error": "In our tests on 40 insulators, half of 110 measured Raman lines were met within 1.4%, and nine in ten within 7%; the line of largest area was the one that is measured strongest in 8 of 10 crystals (whose spectra we took from memory), and no efficiency was set against a measured one."}, "notes": ["Strongest means of largest area. Widths aren't calculated, and a narrow line may stand taller.", "Only a few kinds of bond are examined in naming a mode's motion, so it may also stretch others.", "Polar modes are given at their transverse frequencies, with only the Raman area that is scattered within about 15 cm⁻¹ of those. Their longitudinal and oblique waves scatter at other frequencies, and are left out of the lines, the total and the shares.", "Stability away from Γ wasn't calculated.", "The remaining notes are on the crystal's structure and ground state.", "The gap in r²SCAN is typically 20 to 30% too narrow, by our tests."], "structure": {"cell": {"a": 6.034, "c": 15.243}, "sites": [["Sr", "3a", 0, 0, 0], ["La", "3a", 0, 0, 0.2278], ["La", "3a", 0, 0, 0.7289], ["Zr", "3a", 0, 0, 0.5096], ["O", "9b", 0.0511, 0.3382, 0.1136], ["O", "9b", 0.0652, 0.6646, 0.271]], "relaxed_in": "r²SCAN", "starting_structure": "a calculated one from the Alexandria database"}, "values": {"lines_allowed_by_symmetry": 18, "strongest_line_cm-1": 226, "strongest_line_percent_of_area": 27, "strongest_line_efficiency_1e-9_per_cm_per_sr": 150, "total_efficiency_1e-9_per_cm_per_sr": 550, "lines": [{"frequency_cm-1": 113, "symmetry": "A", "area_percent_of_strongest": "<1", "kinetic_energy_and_motion": "La 76%"}, {"frequency_cm-1": 138, "symmetry": "E", "area_percent_of_strongest": 2, "kinetic_energy_and_motion": "La 87%"}, {"frequency_cm-1": 153, "symmetry": "A", "area_percent_of_strongest": 14, "kinetic_energy_and_motion": "Sr 52%, La 40%"}, {"frequency_cm-1": 162, "symmetry": "E", "area_percent_of_strongest": 13, "kinetic_energy_and_motion": "Sr 47%, La 35%"}, {"frequency_cm-1": 184, "symmetry": "A", "area_percent_of_strongest": 12, "kinetic_energy_and_motion": "O 41%, La 28%, Sr 22%"}, {"frequency_cm-1": 195, "symmetry": "E", "area_percent_of_strongest": 24, "kinetic_energy_and_motion": "O 37%, Sr 31%, Zr 19%"}, {"frequency_cm-1": 226, "symmetry": "E", "area_percent_of_strongest": 100, "kinetic_energy_and_motion": "O 87%"}, {"frequency_cm-1": 267, "symmetry": "E", "area_percent_of_strongest": 13, "kinetic_energy_and_motion": "O 74%, Zr 20%; bends ZrO₆ groups"}, {"frequency_cm-1": 277, "symmetry": "A", "area_percent_of_strongest": 4, "kinetic_energy_and_motion": "O 69%, Zr 25%; bends ZrO₆ groups"}, {"frequency_cm-1": 305, "symmetry": "A", "area_percent_of_strongest": 14, "kinetic_energy_and_motion": "O 72%, Zr 27%; bends ZrO₆ groups"}, {"frequency_cm-1": 312, "symmetry": "E", "area_percent_of_strongest": 27, "kinetic_energy_and_motion": "O 75%, Zr 21%; stretches La–O"}, {"frequency_cm-1": 318, "symmetry": "A", "area_percent_of_strongest": 11, "kinetic_energy_and_motion": "O 97%; turns ZrO₆ groups"}, {"frequency_cm-1": 379, "symmetry": "E", "area_percent_of_strongest": 34, "kinetic_energy_and_motion": "O 99%; bends ZrO₆ groups"}, {"frequency_cm-1": 409, "symmetry": "A", "area_percent_of_strongest": 8, "kinetic_energy_and_motion": "O 96%; stretches Zr–O antisymmetrically"}, {"frequency_cm-1": 433, "symmetry": "E", "area_percent_of_strongest": 17, "kinetic_energy_and_motion": "O 96%; stretches Zr–O antisymmetrically"}, {"frequency_cm-1": 448, "symmetry": "E", "area_percent_of_strongest": 57, "kinetic_energy_and_motion": "O 98%; stretches Zr–O antisymmetrically"}, {"frequency_cm-1": 525, "symmetry": "A", "area_percent_of_strongest": 6, "kinetic_energy_and_motion": "O 100%; bends ZrO₆ groups"}, {"frequency_cm-1": 622, "symmetry": "A", "area_percent_of_strongest": 9, "kinetic_energy_and_motion": "O 100%; stretches Zr–O symmetrically"}], "optical_modes_by_where_symmetry_allows_them": {"Raman and infrared": "9A + 9E"}, "mean_electronic_permittivity": 4.08}, "ground_state": {"method": "r²SCAN", "program": "dft", "energy_above_hull_meV_per_atom": 67, "magnetic_order": "none"}, "notes_on_the_results": {"notes": ["For the three strongest lines, the sites with at least 15% of the kinetic energy are: O1 (46%) and O2 (42%) in the E line at 226 cm⁻¹; O1 (67%) and O2 (31%) in the E line at 448 cm⁻¹; O2 (60%) and O1 (39%) in the E line at 379 cm⁻¹. An element's sites are numbered in the structure's order."]}, "run_times": {"this_property": ["r²SCAN DFPT Γ-point phonons, permittivity and Born charges with their ground state (10 atoms, 4×4×4 k-mesh, further k-points of its own for the field's response): 33 s on 16 vCPUs (Intel Xeon).", "r²SCAN DFPT Raman tensors and χ⁽²⁾ with their ground state (10 atoms, 3×3×3 k-mesh, further k-points of its own for the field's response): 60 s on 16 vCPUs (Intel Xeon).", "Together these used 25 vCPU-minutes."]}}